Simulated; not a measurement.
{"material": "amorphous SiO₂/largely crystalline HfO₂ with an oxide layer of 75% Cs and 25% Ga", "family": "dipole layers between amorphous silica and largely crystalline hafnia", "design": {"dopant": "Ga", "codopant": "Cs", "share": 75}, "added_cations_1e14_per_cm2": {"Cs": 5.44, "Ga": 1.81}, "method": "Learned potentials made this structure. NEP89 quenched the two films, and PET-MAD relaxed them, and then, with every mass set to 25 u, melted the middle of the stack at 5000 K, held it at 3200 K for 4.5 ps, cooled it to 1400 K in 9 ps and then to 100 K, and relaxed it. r²SCAN at 500 eV (PAW, Γ point, dipole correction) then relaxed it for up to 12 steps, towards 0.12 eV/Å. Atoms tagged 0 stayed where the potentials put them, and those tagged 2 moved as one body. The undoped stacks' and crystalline oxides' values were calculated beforehand in the DFT code, with the same PAW files. A threshold shift is the vacuum step of a blank, which is the same stack with a layer of HfO₂, less this stack's.", "check_against_measurements": "This method missed its check: for six elements, differences between mean shifts were 0.32 V off, where 0.25 was allowed and predicting no change gives 0.44. That supports a large change's direction, and not its size. The other quantities are unchecked. No measured shift was compared for Cs. No measured shift was compared for Ga.", "limits": "There is no silicon channel, gate metal or fixed charge, and the layer was put at the interface by hand. The potentials have no explicit long-range electrostatics. PET-MAD's energies favour large dipoles more than r²SCAN's do, so it probably exaggerates differences between layers. The slab's free faces can set its gap. The melt's height is fixed by an assumed volume for each oxide, which the added thickness mostly repeats.", "note": "This is one small glass. Its step scatters from glass to glass by 0.6 to 1.2 V, depending on the layer, so only the mean of many is a prediction. A state's shares are as the DFT code divides it among the atoms, and another division would give other shares.", "zero_of_the_shifts": "The blank only adds HfO₂ to HfO₂, which should shift nothing, yet its vacuum step lies 0.26 ± 0.05 V from that of the stack with no layer, for an unknown cause. So the zero of these shifts is unsure by about that much, and those from the blank were mostly more negative than the measured ones.", "threshold_shift_of_all_cells_V": {"mean": -1.679, "standard_error": 0.126, "cells": 123, "mean_from_the_stack_with_no_layer": -1.419}, "r2SCAN": {"vacuum_step_hafnia_less_silica_eV": -0.119, "slab_gap_eV": 3.842, "highest_filled_state_shares": {"O": 0.95, "Si": 0.0, "Hf": 0.05, "Cs": 0.0, "Ga": 0.0}, "lowest_empty_state_shares": {"O": 0.53, "Si": 0.05, "Hf": 0.1, "Cs": 0.29, "Ga": 0.02}, "threshold_shift_V": -0.935, "largest_force_left_eV_per_angstrom": 0.35, "dopants": {"Cs": {"effective_coordination_number": 5.87, "oxygen_bond_angstrom": 3.111, "share_of_its_oxygens_on_Si": 0.29, "share_of_its_oxygens_on_Hf": 0.81}, "Ga": {"effective_coordination_number": 3.96, "oxygen_bond_angstrom": 1.863, "share_of_its_oxygens_on_Si": 0.0, "share_of_its_oxygens_on_Hf": 1.0}}, "Si_O_Si_bridges": 45, "oxygens_on_one_Si": 6, "O_O_bonds": 0}, "structure_from_the_learned_potentials": {"cell_angstrom": [10.5, 10.5, 30.0], "elements": "O Si O O O Si Si Si Si O O Si O O Si O O Si O O O Si O O O O O Si Si Si O O O O O Si O Si O Si O O O Si Si O O O Si Si O O Si O Si O O O O O O Si O O Si O O O O O O Si Hf O O Hf O Hf O Hf O O Hf O Hf O O O O O Hf Hf Hf O O Hf O O O Hf O Hf O Hf O O O O Hf Hf Hf Hf O Hf O O O Hf O O O O O Hf O Hf O O O O Hf O O O O Hf O O O O O Hf O O O Cs O Ga O O Cs Cs Cs Cs O Cs Ga O", "tags": "00010110100001111010110111100011010001011100000110011110100001100101011122221121112222111111222122112222111122111222211221212211111221112122221111111111111111", "positions_angstrom": [[9.705, 2.914, 5.232], [5.353, 4.503, 6.643], [2.316, 9.972, 5.757], [6.43, 3.481, 10.531], [0.91, 6.389, 7.573], [9.025, 6.254, 12.002], [5.897, 9.194, 10.96], [0.956, 6.766, 5.973], [1.503, 7.069, 11.589], [6.154, 0.969, 7.838], [7.594, 1.298, 5.67], [10.492, 2.656, 8.382], [0.578, 3.699, 7.287], [6.978, 8.484, 10.034], [4.036, 1.854, 11.25], [1.479, 7.232, 9.982], [2.3, 9.848, 9.876], [9.18, 1.547, 6.009], [5.69, 0.018, 10.109], [6.654, 5.392, 6.264], [0.855, 3.747, 11.68], [2.996, 9.508, 11.272], [1.204, 1.643, 8.76], [0.619, 0.953, 12.825], [8.131, 6.751, 13.174], [5.264, 1.931, 12.254], [8.873, 4.57, 11.819], [7.882, 5.614, 7.269], [3.874, 9.891, 6.293], [2.011, 6.292, 8.758], [0.111, 6.672, 12.284], [6.324, 6.08, 9.973], [5.508, 2.968, 6.126], [2.504, 5.796, 11.901], [10.183, 0.298, 5.659], [0.75, 9.684, 6.222], [4.953, 0.424, 5.591], [7.557, 7.082, 9.547], [9.308, 1.839, 7.607], [2.227, 4.392, 11.08], [10.369, 0.036, 10.344], [3.301, 3.29, 11.459], [0.666, 5.363, 5.15], [6.073, 1.426, 6.273], [3.725, 6.947, 6.456], [9.153, 5.271, 6.424], [5.13, 4.514, 8.264], [2.171, 4.826, 9.506], [9.86, 3.476, 11.177], [10.303, 4.247, 5.966], [4.221, 5.457, 5.998], [9.905, 3.502, 9.591], [1.032, 0.061, 9.188], [7.402, 9.519, 14.895], [6.325, 4.55, 9.378], [3.804, 10.355, 7.858], [9.14, 2.035, 11.576], [2.442, 7.147, 5.52], [4.506, 8.368, 6.218], [0.769, 9.697, 7.856], [0.193, 8.203, 5.756], [7.596, 10.059, 13.376], [8.974, 9.885, 12.469], [7.91, 7.113, 7.92], [4.909, 0.551, 8.807], [2.074, 8.488, 12.188], [7.689, 4.542, 8.49], [4.106, 1.735, 9.62], [3.37, 6.848, 8.052], [4.369, 8.61, 11.102], [8.852, 6.751, 10.445], [9.937, 0.532, 11.828], [0.89, 6.574, 24.411], [0.882, 2.572, 22.843], [0.89, 5.097, 23.027], [4.388, 1.32, 24.424], [9.355, 1.664, 17.461], [2.232, 9.58, 19.419], [2.64, 5.424, 24.843], [8.027, 0.374, 16.437], [1.047, 3.315, 18.699], [7.129, 2.182, 15.95], [6.138, 3.984, 23.317], [6.14, 0.172, 24.85], [0.886, 1.317, 24.423], [7.886, 10.351, 23.029], [7.116, 3.107, 18.872], [2.858, 9.043, 21.235], [3.971, 2.102, 16.579], [9.72, 0.226, 15.255], [4.25, 7.665, 20.611], [2.582, 1.801, 17.94], [7.888, 6.573, 24.414], [4.385, 7.821, 22.836], [0.888, 10.352, 23.022], [7.792, 3.959, 15.445], [2.637, 2.614, 24.798], [7.883, 2.574, 22.838], [9.281, 4.641, 16.712], [7.045, 2.779, 12.35], [6.141, 7.863, 24.791], [7.887, 1.322, 24.422], [4.389, 10.348, 23.035], [2.638, 3.982, 23.322], [9.492, 1.365, 20.266], [0.325, 9.047, 19.656], [5.756, 8.773, 20.088], [9.563, 3.779, 21.17], [6.138, 9.235, 23.319], [9.637, 9.238, 23.308], [10.075, 0.156, 18.756], [0.183, 1.739, 14.66], [9.352, 3.066, 14.381], [4.389, 6.568, 24.418], [2.632, 7.866, 24.789], [9.63, 2.618, 24.8], [7.884, 7.823, 22.829], [0.727, 2.697, 20.695], [1.236, 2.566, 16.19], [9.639, 5.428, 24.841], [4.387, 5.097, 23.028], [6.788, 4.103, 13.705], [9.638, 7.869, 24.779], [4.396, 3.891, 20.628], [4.385, 2.57, 22.838], [2.637, 9.234, 23.314], [1.385, 0.122, 17.669], [2.464, 3.796, 21.201], [6.146, 4.49, 16.554], [3.83, 0.299, 18.825], [7.73, 2.466, 20.624], [9.639, 0.174, 24.839], [6.138, 5.422, 24.842], [1.634, 1.077, 19.991], [6.267, 3.861, 21.278], [5.766, 2.703, 17.449], [2.634, 0.172, 24.842], [8.706, 9.574, 17.789], [7.888, 5.101, 23.026], [0.89, 7.823, 22.825], [6.135, 2.614, 24.793], [9.636, 3.986, 23.322], [6.394, 9.358, 12.481], [6.305, 0.526, 17.671], [3.252, 7.932, 18.9], [4.403, 0.097, 14.733], [4.479, 5.761, 20.106], [10.306, 3.255, 17.298], [7.401, 1.137, 13.415], [3.292, 0.482, 11.884], [5.255, 6.377, 13.156], [6.641, 7.264, 17.592], [2.896, 5.485, 17.38], [10.056, 7.835, 15.173], [4.131, 3.083, 18.875], [9.363, 6.587, 20.387], [5.614, 0.013, 19.344], [6.437, 0.989, 20.623]]}, "structure_after_r2SCAN": {"cell_angstrom": [10.5, 10.5, 30.0], "elements": "O Si O O O Si Si Si Si O O Si O O Si O O Si O O O Si O O O O O Si Si Si O O O O O Si O Si O Si O O O Si Si O O O Si Si O O Si O Si O O O O O O Si O O Si O O O O O O Si Hf O O Hf O Hf O Hf O O Hf O Hf O O O O O Hf Hf Hf O O Hf O O O Hf O Hf O Hf O O O O Hf Hf Hf Hf O Hf O O O Hf O O O O O Hf O Hf O O O O Hf O O O O Hf O O O O O Hf O O O Cs O Ga O O Cs Cs Cs Cs O Cs Ga O", "tags": "00010110100001111010110111100011010001011100000110011110100001100101011122221121112222111111222122112222111122111222211221212211111221112122221111111111111111", "positions_angstrom": [[9.705, 2.914, 5.232], [5.353, 4.503, 6.643], [2.316, 9.972, 5.757], [6.448, 3.502, 10.551], [0.91, 6.389, 7.573], [9.034, 6.277, 11.972], [5.894, 9.182, 10.95], [0.956, 6.766, 5.973], [1.518, 7.076, 11.591], [6.154, 0.969, 7.838], [7.594, 1.298, 5.67], [10.492, 2.656, 8.382], [0.578, 3.699, 7.287], [6.996, 8.489, 10.033], [4.054, 1.862, 11.251], [1.49, 7.238, 9.979], [2.309, 9.851, 9.868], [9.18, 1.547, 6.009], [5.678, 0.002, 10.097], [6.654, 5.392, 6.264], [0.845, 3.801, 11.675], [3.008, 9.508, 11.264], [1.204, 1.643, 8.76], [0.618, 0.973, 12.841], [8.103, 6.817, 13.089], [5.271, 1.977, 12.262], [8.865, 4.588, 11.824], [7.882, 5.614, 7.269], [3.874, 9.891, 6.293], [2.011, 6.292, 8.758], [0.12, 6.674, 12.27], [6.33, 6.089, 9.963], [5.508, 2.968, 6.126], [2.532, 5.81, 11.901], [10.183, 0.298, 5.659], [0.75, 9.684, 6.222], [4.953, 0.424, 5.591], [7.564, 7.088, 9.546], [9.308, 1.839, 7.607], [2.234, 4.408, 11.084], [10.38, 0.052, 10.35], [3.276, 3.275, 11.45], [0.666, 5.363, 5.15], [6.073, 1.426, 6.273], [3.725, 6.947, 6.456], [9.153, 5.271, 6.424], [5.13, 4.514, 8.264], [2.178, 4.831, 9.502], [9.856, 3.492, 11.182], [10.303, 4.247, 5.966], [4.221, 5.457, 5.998], [9.903, 3.5, 9.59], [1.034, 0.063, 9.194], [7.364, 9.514, 14.843], [6.327, 4.554, 9.388], [3.804, 10.355, 7.858], [9.149, 2.054, 11.58], [2.442, 7.147, 5.52], [4.506, 8.368, 6.218], [0.769, 9.697, 7.856], [0.193, 8.203, 5.756], [7.591, 10.083, 13.35], [8.965, 9.91, 12.446], [7.91, 7.113, 7.92], [4.909, 0.551, 8.807], [2.077, 8.504, 12.18], [7.689, 4.542, 8.49], [4.121, 1.744, 9.614], [3.37, 6.848, 8.052], [4.367, 8.591, 11.084], [8.882, 6.739, 10.401], [9.943, 0.554, 11.838], [0.792, 6.361, 24.543], [0.783, 2.359, 22.975], [0.791, 4.884, 23.159], [4.29, 1.107, 24.555], [9.258, 1.518, 17.544], [2.18, 9.493, 19.562], [2.541, 5.21, 24.975], [7.96, 0.245, 16.462], [0.972, 3.125, 18.84], [7.043, 2.061, 16.003], [6.039, 3.77, 23.449], [6.042, -0.041, 24.981], [0.788, 1.104, 24.555], [7.788, 10.138, 23.161], [7.087, 2.922, 19.02], [2.768, 8.856, 21.368], [3.905, 2.049, 16.7], [9.677, 0.2, 15.264], [4.144, 7.481, 20.7], [2.538, 1.684, 18.08], [7.79, 6.36, 24.546], [4.286, 7.608, 22.967], [0.79, 10.139, 23.153], [7.691, 3.863, 15.592], [2.538, 2.401, 24.929], [7.785, 2.36, 22.969], [9.202, 4.463, 16.871], [7.051, 2.848, 12.408], [6.042, 7.65, 24.923], [7.789, 1.109, 24.553], [4.291, 10.135, 23.166], [2.54, 3.769, 23.453], [9.474, 1.174, 20.35], [0.263, 8.961, 19.795], [5.632, 8.546, 20.105], [9.473, 3.583, 21.289], [6.039, 9.022, 23.451], [9.539, 9.025, 23.439], [9.949, -0.043, 18.787], [0.122, 1.725, 14.692], [9.271, 3.05, 14.436], [4.29, 6.355, 24.55], [2.533, 7.653, 24.92], [9.532, 2.405, 24.931], [7.785, 7.61, 22.96], [0.65, 2.464, 20.834], [1.156, 2.45, 16.278], [9.541, 5.215, 24.973], [4.289, 4.884, 23.16], [6.742, 4.125, 13.812], [9.54, 7.656, 24.91], [4.28, 3.696, 20.798], [4.286, 2.356, 22.97], [2.538, 9.021, 23.445], [1.284, 0.033, 17.838], [2.344, 3.671, 21.342], [6.105, 4.356, 16.756], [3.8, 0.093, 18.81], [7.661, 2.218, 20.772], [9.541, -0.039, 24.971], [6.04, 5.209, 24.974], [1.789, 0.982, 20.199], [6.17, 3.619, 21.395], [5.727, 2.512, 17.591], [2.535, -0.042, 24.974], [8.652, 9.407, 17.755], [7.789, 4.888, 23.158], [0.792, 7.61, 22.956], [6.037, 2.401, 24.924], [9.538, 3.772, 23.454], [6.385, 9.385, 12.457], [6.266, 0.411, 17.721], [3.036, 7.722, 19.068], [4.399, 0.16, 14.728], [4.408, 5.558, 20.249], [10.249, 3.082, 17.425], [7.393, 1.163, 13.386], [3.32, 0.481, 11.869], [5.332, 6.549, 13.475], [7.377, 5.857, 19.309], [3.276, 5.387, 17.296], [9.811, 7.676, 15.354], [4.094, 2.888, 19.043], [11.079, 6.181, 20.543], [5.582, -0.24, 19.348], [6.454, 0.695, 20.643]]}, "run_times": ["melt and quench of 2 cells with the learned potential PET-MAD, 64 runs (158 atoms): 3,193 to 6,081 s each on 4 vCPUs (AMD EPYC).", "r²SCAN relaxation, 125 runs (158 atoms): 126 to 1,366 s each on 16 vCPUs (AMD EPYC, Intel Xeon).", "HSE06 single point, 4 runs (158 atoms): 643 to 978 s each on 16 vCPUs (AMD EPYC, Intel Xeon)."]}